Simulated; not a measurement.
{"formula": "ScMo2Al", "space_group": "F-43m", "property": "plasma frequency and Fermi velocity", "method": {"name": "r²SCAN", "program": "The DFT code and BoltzTraP2 26.3.1", "known_error": "In our tests on 28 metals, its plasma frequencies missed the measured ones by 13% in the median and were mostly too high, most of all in the magnets Fe and FeSn, at 1.7 and 2.6 times the measured."}, "notes": ["BoltzTraP2 interpolated the bands from 12341 irreducible k-points. The sums over the Fermi surface are at 300 K, without spin–orbit coupling. The plasma frequency is Drude's, unscreened. All electrons are taken to have one mean free path λ, which isn't calculated. Correlations that make electrons heavier are left out."], "caution": "Some of these results are doubtful; see the notes after them.", "values": {"plasma_frequency_eV": 0.76, "rms_fermi_velocity_1e5_m_per_s": 3.66, "resistivity_times_mean_free_path_1e-16_ohm_m2": 350}, "structure": {"cell": {"a": 6.414}, "sites": [["Sc", "4a", 0, 0, 0], ["Mo", "4b", 0.5, 0.5, 0.5], ["Mo", "4c", 0.25, 0.25, 0.25], ["Al", "4d", 0.75, 0.75, 0.75]], "relaxed_in": "r²SCAN", "starting_structure": "a calculated one from the Open Quantum Materials Database"}, "ground_state": {"method": "r²SCAN", "program": "dft", "energy_above_hull_meV_per_atom": 70, "magnetic_order": "none"}, "notes_on_the_results": {"notes": ["On their own k-mesh, these sums have 0.027 states per eV and atom at the Fermi level.", "In this method it has few carriers, whose number rests on a slight overlap of the bands, so these figures are only rough.", "The remaining notes are on the crystal's structure and ground state.", "The ground state's bands, in r²SCAN, touch or overlap only slightly, and that functional can close a real gap."]}, "run_times": {"this_property": ["r²SCAN single point with band energies, 10 runs (4 atoms, 9×9×9 k-mesh): from 8 s to 25 s (both of those: bands at 320 k-points) on 4 vCPUs (Intel Xeon), summing to 2.2 min.", "r²SCAN single point with band energies, 7 runs (4 atoms, 9×9×9 k-mesh): from 9 s (bands at 3,085 k-points) to 38 s (bands at 3,086 k-points) on 16 vCPUs, summing to 2.3 min.", "BoltzTraP2, band interpolation and Boltzmann transport, 5 runs (4 atoms, 3 bands): from 4 s (47 irreducible k-points) to 34 s (1,661 irreducible k-points) on 4 vCPUs (Intel Xeon), summing to 54 s.", "BoltzTraP2, band interpolation and Boltzmann transport, 2 runs (4 atoms, 3 bands): 3.8 min (4,495 irreducible k-points) and 43 min (12,341 irreducible k-points) on 32 vCPUs (AMD EPYC).", "Together these used 26 vCPU-hours."]}}